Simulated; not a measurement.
{"formula": "Cr2AlC", "space_group": "P6_3/mmc", "property": "sound speeds, the Debye temperature, and rough estimates of the thermal conductivity", "method": {"name": "Christoffel's equation for sound, starting from the crystal as relaxed in MS2", "program": "VASP 6.6.1", "run_in": "MS2", "by_quantity": ["Debye temperature, longitudinal speed of sound, transverse speed of sound: MS2, from the elastic constants"], "in_general": "The elastic constants, from strained cells in the ground state's own method, give the speeds and the Debye temperature. Cahill's model gives the conductivity of a glass, and Slack's formula a rough one for the crystal, with no scattering calculated and the anharmonicity guessed from Poisson's ratio. In our test on 51 measured crystals, with r²SCAN's elastic constants, Slack's was typically off by a factor of 2.6, either way. The ground state's own program gives the stresses. Our own scripts fit the elastic constants to them, and apply the published formulas.", "caveats": ["In our tests on magnetic metals, MS2's runs in VASP on one structure settled in states up to 0.17 eV per atom apart."]}, "structure": {"cell": {"a": 2.845, "c": 12.788}, "sites": [["Cr", "4f", "1/3", "2/3", 0.5859], ["Al", "2c", "1/3", "2/3", 0.25], ["C", "2a", 0, 0, 0]], "relaxed_in": "MS2", "starting_structure": "a calculated one from the Materials Project"}, "values": {"longitudinal_sound_speed_of_a_polycrystal_in_km/s": 8.07, "shear_sound_speed_of_a_polycrystal_in_km/s": 5.0, "Debye_mean_of_the_sound_speeds_in_km/s": 5.51, "highest_sound_speed_in_any_direction_in_km/s": 8.11, "lowest_sound_speed_in_any_direction_in_km/s": 4.85, "acoustic_impedance_of_a_polycrystal_in_MRayl": 42.8, "Debye_temperature_from_the_elastic_constants_in_K": 733, "least_lattice_thermal_conductivity_at_300_K_by_Cahill's_model_in_W/(m_K)": 1.48, "lattice_thermal_conductivity_at_300_K_by_Slack's_formula_in_W/(m_K)": null}, "notes_on_the_results": {"notes": ["Sound, from the elastic constants by VASP's MS2: in a polycrystal 8.07 km/s lengthwise and 5.00 in shear, from a bulk modulus of 169 GPa, a shear modulus of 132 GPa and a density of 5.30 g/cm³. Its acoustic impedance is 42.8 MRayl.", "The three waves' speeds in km/s are 8.07, 5.14 and 4.99 along a; 7.96, 4.99 and 4.99 along c. Over all directions they range from 4.85 to 8.11.", "Debye temperature: 733 K, from a mean speed of 5.51 km/s, which is over the single crystal's directions and weights the slowest waves most.", "Cahill's model gives 1.48 W/(m K) at 300 K for the conductivity that its lattice would have as a glass, which is roughly the least that it could have.", "In MS2 it is a metal, whose electrons carry and scatter heat, so Slack's estimate is left out."]}, "run_times": {"this_calculation": ["The learned potential PET-OMat, finite-difference Hessian to precondition DFT's relaxation, 7 runs (16 atoms): 14 to 18 s each on 4 vCPUs (Intel Xeon), summing to 1.8 min.", "VASP, MS2 relaxation in a fixed cell for the elastic constants, 7 runs (16 atoms, 1,200 k-points, spin-polarised): from 1.7 h (3 steps) to 3.8 h (4 steps) on 32 vCPUs, summing to 16 h.", "Together these used 514 vCPU-hours."]}}